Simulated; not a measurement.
{"material": "amorphous SiO₂/largely crystalline HfO₂ with an oxide layer of 50% Cs and 50% Nb", "family": "dipole layers between amorphous silica and largely crystalline hafnia", "design": {"dopant": "Cs", "codopant": "Nb", "share": 50}, "added_cations_1e14_per_cm2": {"Cs": 3.63, "Nb": 3.63}, "method": "Learned potentials made this structure. NEP89 quenched the two films, and PET-MAD relaxed them, and then, with every mass set to 25 u, melted the middle of the stack at 5000 K, held it at 3200 K for 4.5 ps, cooled it to 1400 K in 9 ps and then to 100 K, and relaxed it. r²SCAN at 500 eV (PAW, Γ point, dipole correction) then relaxed it for up to 12 steps, towards 0.12 eV/Å. Atoms tagged 0 stayed where the potentials put them, and those tagged 2 moved as one body. The undoped stacks' and crystalline oxides' values were calculated beforehand in the DFT code, with the same PAW files. A threshold shift is the vacuum step of a blank, which is the same stack with a layer of HfO₂, less this stack's.", "check_against_measurements": "This method missed its check: for six elements, differences between mean shifts were 0.32 V off, where 0.25 was allowed and predicting no change gives 0.44. That supports a large change's direction, and not its size. The other quantities are unchecked. No measured shift was compared for Cs. No measured shift was compared for Nb.", "limits": "There is no silicon channel, gate metal or fixed charge, and the layer was put at the interface by hand. The potentials have no explicit long-range electrostatics. PET-MAD's energies favour large dipoles more than r²SCAN's do, so it probably exaggerates differences between layers. The slab's free faces can set its gap. The melt's height is fixed by an assumed volume for each oxide, which the added thickness mostly repeats.", "note": "This is one small glass. Its step scatters from glass to glass by 0.6 to 1.2 V, depending on the layer, so only the mean of many is a prediction. A state's shares are as the DFT code divides it among the atoms, and another division would give other shares.", "zero_of_the_shifts": "The blank only adds HfO₂ to HfO₂, which should shift nothing, yet its vacuum step lies 0.26 ± 0.05 V from that of the stack with no layer, for an unknown cause. So the zero of these shifts is unsure by about that much, and those from the blank were mostly more negative than the measured ones.", "threshold_shift_of_all_cells_V": {"mean": -1.12, "standard_error": 0.103, "cells": 126, "mean_from_the_stack_with_no_layer": -0.86}, "r2SCAN": {"vacuum_step_hafnia_less_silica_eV": -1.448, "slab_gap_eV": 2.62, "highest_filled_state_shares": {"Si": 0.05, "O": 0.92, "Hf": 0.0, "Nb": 0.0, "Cs": 0.03}, "lowest_empty_state_shares": {"Si": 0.0, "O": 0.33, "Hf": 0.06, "Nb": 0.61, "Cs": 0.0}, "threshold_shift_V": -0.153, "largest_force_left_eV_per_angstrom": 0.098, "dopants": {"Cs": {"effective_coordination_number": 5.38, "oxygen_bond_angstrom": 3.076, "share_of_its_oxygens_on_Si": 0.39, "share_of_its_oxygens_on_Hf": 0.5}, "Nb": {"effective_coordination_number": 4.99, "oxygen_bond_angstrom": 1.934, "share_of_its_oxygens_on_Si": 0.17, "share_of_its_oxygens_on_Hf": 0.72}}, "Si_O_Si_bridges": 45, "oxygens_on_one_Si": 6, "O_O_bonds": 0}, "structure_from_the_learned_potentials": {"cell_angstrom": [10.5, 10.5, 30.0], "elements": "Si Si Si Si O Si O O O O O O O O Si O Si O O O O Si Si O Si O Si Si O Si O Si O O Si O O Si Si O Si O O O Si O Si O O O O O O O O Si O O O Si O O O O O O Si O O O Si O O O O Hf Hf Hf O O Hf O Hf O Hf O O Hf O O Hf Hf O O Hf Hf O O Hf Hf O O O O Hf O O Hf O Hf O O Hf O O O O O O O Hf O O O O Hf Hf O O O O O Hf Hf O O O O O O O O Hf Hf Nb O O O O Nb O O Nb O Cs Cs Nb Cs O O O Cs O O", "tags": "10110101010010101001100110010000001010010001110011011111001011010101111012222222211112211112212111111122111221212121221211121121221112221212222211111111111111111111", "positions_angstrom": [[3.544, 0.306, 11.825], [0.029, 0.477, 6.249], [5.931, 2.101, 11.837], [2.018, 2.213, 9.982], [0.359, 4.674, 5.61], [9.631, 2.77, 10.993], [9.82, 3.483, 7.632], [6.772, 0.792, 11.307], [0.684, 6.24, 7.82], [8.525, 10.048, 9.834], [0.181, 1.954, 5.598], [3.672, 9.9, 7.901], [10.331, 7.626, 9.831], [10.15, 7.222, 5.621], [4.525, 3.779, 9.565], [7.643, 7.976, 5.699], [10.324, 6.139, 9.217], [6.54, 6.491, 7.497], [8.519, 3.264, 5.329], [4.11, 9.883, 10.601], [1.403, 8.338, 11.751], [5.299, 6.483, 8.509], [2.772, 0.63, 7.3], [6.617, 3.1, 12.818], [8.226, 0.158, 11.313], [7.267, 3.893, 7.551], [9.726, 9.904, 8.77], [1.58, 6.042, 14.588], [4.418, 3.445, 8.001], [9.18, 8.419, 6.126], [9.658, 9.838, 5.45], [4.358, 3.107, 6.43], [4.987, 6.878, 5.418], [2.139, 1.494, 8.528], [10.373, 5.389, 12.131], [1.559, 10.446, 6.458], [3.027, 9.845, 13.069], [0.732, 6.16, 6.19], [6.57, 6.749, 5.909], [5.139, 7.961, 9.18], [3.713, 6.039, 6.081], [9.44, 8.628, 7.745], [3.912, 6.239, 7.685], [5.467, 2.82, 10.415], [3.878, 8.998, 9.259], [2.406, 7.419, 14.107], [8.556, 4.02, 8.506], [9.779, 0.637, 7.694], [4.601, 1.324, 12.451], [9.367, 6.51, 12.561], [2.232, 6.563, 5.688], [0.496, 2.642, 10.156], [5.22, 5.298, 9.644], [0.424, 6.354, 15.689], [8.482, 3.206, 9.9], [1.134, 8.49, 10.184], [7.074, 5.351, 5.258], [8.817, 5.601, 8.829], [9.736, 3.845, 12.193], [9.993, 3.36, 6.021], [0.408, 5.352, 10.525], [2.332, 1.171, 11.193], [3.708, 4.437, 5.733], [0.631, 9.92, 9.599], [3.584, 1.677, 6.341], [1.12, 5.314, 13.214], [7.146, 3.866, 5.927], [2.996, 3.528, 10.086], [2.52, 8.12, 9.446], [9.307, 1.327, 11.648], [1.889, 8.687, 13.233], [5.812, 2.971, 5.696], [5.731, 0.679, 19.387], [0.716, 6.768, 24.689], [7.72, 6.768, 24.682], [4.219, 0.149, 23.211], [5.968, 2.813, 24.312], [7.719, 0.151, 23.213], [5.968, 4.284, 22.919], [9.471, 6.812, 22.726], [9.468, 2.813, 24.318], [2.566, 8.361, 19.13], [4.106, 9.645, 19.405], [4.225, 2.441, 16.222], [9.668, 7.211, 17.063], [5.97, 6.812, 22.726], [9.469, 4.284, 22.928], [0.723, 9.598, 19.189], [0.74, 0.515, 21.095], [4.34, 3.05, 20.91], [7.68, 9.936, 19.157], [7.719, 5.399, 23.209], [7.715, 3.961, 24.739], [0.414, 8.794, 17.407], [0.719, 5.401, 23.214], [7.707, 4.587, 19.068], [5.969, 8.589, 19.119], [7.912, 5.694, 20.831], [0.729, 4.444, 19.12], [2.515, 1.729, 20.579], [2.573, 5.472, 19.282], [3.996, 0.332, 21.104], [2.465, 1.564, 22.729], [2.468, 9.537, 22.928], [9.563, 1.882, 20.56], [9.422, 3.455, 18.979], [7.228, 0.391, 17.395], [0.717, 0.151, 23.214], [5.97, 1.561, 22.728], [6.148, 2.055, 20.761], [2.465, 6.815, 22.731], [7.815, 3.056, 20.816], [4.219, 5.4, 23.21], [10.241, 6.169, 18.842], [4.22, 6.766, 24.684], [2.314, 0.406, 19.058], [9.468, 9.535, 22.922], [4.219, 3.958, 24.737], [8.913, 8.331, 18.904], [5.969, 9.533, 22.922], [5.506, 1.313, 17.485], [7.74, 0.498, 20.978], [5.893, 5.819, 19.347], [0.718, 1.518, 24.689], [6.062, 3.246, 18.823], [9.462, 7.104, 20.581], [2.468, 2.813, 24.314], [8.57, 8.125, 15.547], [7.717, 9.21, 24.739], [0.715, 9.211, 24.74], [4.175, 5.645, 21.119], [9.566, 0.457, 19.11], [2.394, 7.0, 20.638], [2.467, 8.063, 24.316], [4.219, 9.208, 24.738], [0.719, 3.961, 24.742], [7.61, 8.211, 21.024], [7.719, 1.518, 24.688], [0.684, 5.694, 21.087], [4.218, 1.516, 24.683], [2.469, 4.286, 22.925], [9.468, 1.564, 22.732], [5.969, 8.062, 24.312], [9.468, 8.062, 24.312], [4.312, 4.49, 19.522], [0.604, 9.275, 14.024], [8.119, 5.713, 17.492], [4.361, 4.983, 17.522], [3.239, 2.996, 18.764], [9.197, 9.291, 14.19], [9.041, 0.363, 14.892], [4.383, 10.25, 17.43], [6.03, 7.275, 20.644], [0.884, 2.979, 20.531], [5.458, 7.482, 16.342], [8.555, 3.359, 14.937], [3.135, 3.884, 16.726], [1.693, 0.642, 15.962], [8.348, 9.501, 12.467], [1.31, 3.784, 17.28], [2.716, 5.045, 15.251], [6.669, 5.99, 12.181], [0.633, 8.262, 20.725], [4.318, 8.114, 20.923]]}, "structure_after_r2SCAN": {"cell_angstrom": [10.5, 10.5, 30.0], "elements": "Si Si Si Si O Si O O O O O O O O Si O Si O O O O Si Si O Si O Si Si O Si O Si O O Si O O Si Si O Si O O O Si O Si O O O O O O O O Si O O O Si O O O O O O Si O O O Si O O O O Hf Hf Hf O O Hf O Hf O Hf O O Hf O O Hf Hf O O Hf Hf O O Hf Hf O O O O Hf O O Hf O Hf O O Hf O O O O O O O Hf O O O O Hf Hf O O O O O Hf Hf O O O O O O O O Hf Hf Nb O O O O Nb O O Nb O Cs Cs Nb Cs O O O Cs O O", "tags": "10110101010010101001100110010000001010010001110011011111001011010101111012222222211112211112212111111122111221212121221211121121221112221212222211111111111111111111", "positions_angstrom": [[3.588, 0.335, 11.779], [0.029, 0.477, 6.249], [5.961, 2.118, 11.825], [2.024, 2.224, 9.97], [0.359, 4.674, 5.61], [9.635, 2.767, 10.974], [9.82, 3.483, 7.632], [6.763, 0.812, 11.242], [0.684, 6.24, 7.82], [8.505, 10.056, 9.795], [0.181, 1.954, 5.598], [3.672, 9.9, 7.901], [10.337, 7.622, 9.828], [10.15, 7.222, 5.621], [4.522, 3.795, 9.56], [7.643, 7.976, 5.699], [10.323, 6.143, 9.197], [6.54, 6.491, 7.497], [8.519, 3.264, 5.329], [4.13, 9.898, 10.564], [1.479, 8.346, 11.678], [5.299, 6.483, 8.509], [2.772, 0.63, 7.3], [6.695, 3.055, 12.832], [8.21, 0.169, 11.265], [7.267, 3.893, 7.551], [9.726, 9.904, 8.77], [1.789, 6.026, 14.378], [4.418, 3.445, 8.001], [9.18, 8.419, 6.126], [9.658, 9.838, 5.45], [4.358, 3.107, 6.43], [4.987, 6.878, 5.418], [2.139, 1.494, 8.528], [10.45, 5.381, 12.061], [1.559, 10.446, 6.458], [3.104, 9.87, 13.018], [0.732, 6.16, 6.19], [6.57, 6.749, 5.909], [5.151, 7.968, 9.168], [3.713, 6.039, 6.081], [9.44, 8.628, 7.745], [3.912, 6.239, 7.685], [5.474, 2.866, 10.433], [3.888, 8.996, 9.238], [2.592, 7.405, 13.916], [8.556, 4.02, 8.506], [9.779, 0.637, 7.694], [4.632, 1.349, 12.433], [9.478, 6.514, 12.526], [2.232, 6.563, 5.688], [0.498, 2.634, 10.145], [5.218, 5.308, 9.645], [0.654, 6.362, 15.478], [8.476, 3.206, 9.898], [1.155, 8.484, 10.13], [7.074, 5.351, 5.258], [8.817, 5.601, 8.829], [9.768, 3.856, 12.16], [9.993, 3.36, 6.021], [0.445, 5.329, 10.458], [2.353, 1.191, 11.186], [3.708, 4.437, 5.733], [0.633, 9.92, 9.588], [3.584, 1.677, 6.341], [1.267, 5.28, 13.039], [7.146, 3.866, 5.927], [2.993, 3.541, 10.08], [2.532, 8.111, 9.385], [9.301, 1.324, 11.62], [1.996, 8.689, 13.142], [5.812, 2.971, 5.696], [6.027, 0.824, 18.962], [1.015, 6.994, 24.307], [8.018, 6.993, 24.3], [4.518, 0.375, 22.829], [6.267, 3.039, 23.93], [8.017, 0.376, 22.831], [6.267, 4.51, 22.537], [9.769, 7.038, 22.344], [9.766, 3.039, 23.936], [2.869, 8.512, 18.751], [4.405, 9.805, 19.033], [4.487, 2.506, 15.865], [9.905, 7.32, 16.772], [6.268, 7.037, 22.344], [9.768, 4.51, 22.546], [1.034, 9.765, 18.802], [1.042, 0.709, 20.708], [4.649, 3.267, 20.566], [7.976, 10.096, 18.765], [8.018, 5.624, 22.826], [8.013, 4.187, 24.357], [0.676, 8.917, 17.061], [1.018, 5.626, 22.832], [7.979, 4.736, 18.75], [6.27, 8.735, 18.738], [8.187, 5.898, 20.484], [0.996, 4.589, 18.748], [2.81, 1.911, 20.197], [2.858, 5.618, 18.9], [4.333, 0.561, 20.711], [2.764, 1.79, 22.347], [2.766, 9.763, 22.546], [9.848, 2.053, 20.174], [9.7, 3.583, 18.619], [7.534, 0.482, 16.983], [1.015, 0.377, 22.832], [6.269, 1.787, 22.346], [6.426, 2.209, 20.356], [2.763, 7.041, 22.348], [8.092, 3.228, 20.466], [4.517, 5.625, 22.828], [10.499, 6.309, 18.516], [4.519, 6.992, 24.302], [2.629, 0.568, 18.681], [9.766, 9.761, 22.54], [4.518, 4.184, 24.355], [9.16, 8.462, 18.54], [6.268, 9.759, 22.54], [5.795, 1.368, 17.052], [8.026, 0.686, 20.582], [6.181, 5.974, 18.999], [1.017, 1.744, 24.307], [6.35, 3.412, 18.485], [9.748, 7.297, 20.222], [2.767, 3.038, 23.932], [8.681, 8.214, 15.372], [8.016, 9.435, 24.357], [1.014, 9.436, 24.358], [4.458, 5.868, 20.734], [9.858, 0.606, 18.732], [2.685, 7.164, 20.253], [2.766, 8.289, 23.934], [4.518, 9.434, 24.356], [1.017, 4.187, 24.36], [7.897, 8.412, 20.673], [8.017, 1.744, 24.306], [0.994, 5.893, 20.719], [4.516, 1.742, 24.301], [2.767, 4.511, 22.543], [9.766, 1.79, 22.35], [6.268, 8.287, 23.93], [9.766, 8.288, 23.93], [4.613, 4.662, 19.167], [0.721, 9.236, 13.953], [8.379, 5.82, 17.161], [4.664, 5.078, 17.159], [3.539, 3.126, 18.427], [9.316, 9.361, 14.031], [9.237, 0.462, 14.672], [4.683, 10.32, 17.03], [6.331, 7.463, 20.273], [1.178, 3.161, 20.167], [5.715, 7.566, 15.977], [8.74, 3.389, 14.899], [3.43, 3.934, 16.43], [1.815, 0.867, 15.577], [8.337, 9.488, 12.38], [1.589, 3.855, 16.96], [2.98, 5.057, 14.947], [6.78, 5.912, 12.161], [0.92, 8.45, 20.338], [4.622, 8.329, 20.56]]}, "run_times": ["melt and quench of 2 cells with the learned potential PET-MAD, 64 runs (164 atoms): 2,175 to 7,073 s each on 4 vCPUs (AMD EPYC, Intel Xeon).", "r²SCAN relaxation, 127 runs (164 atoms): 113 to 1,420 s each on 16 vCPUs (AMD EPYC, Intel Xeon).", "HSE06 single point, 4 runs (164 atoms): 481 to 994 s each on 16 vCPUs (AMD EPYC, Intel Xeon)."]}